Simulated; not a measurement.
{"formula": "NaNO3", "space_group": "R-3c", "property": "Seebeck coefficient against doping and temperature", "of": {"carriers": "electrons"}, "method": {"name": "Boltzmann equation at a constant relaxation time, on HSE06's bands with spin–orbit coupling, as our own script fitted them to its levels and r²SCAN's", "program": "The DFT code and BoltzTraP2 26.3.1", "known_error": "In our only tests with gaps over 1 eV in r²SCAN, on three oxides and TiCoSb, whose gaps reach 2.2 eV, it fell short of all 14 measured coefficients, typically by a third."}, "notes": ["BoltzTraP2 interpolated the bands from 72 k-points that symmetry leaves distinct, and misses further points near the edges by about 1 meV.", "Each mass is that of one parabolic band with as many electrons and the same conductivity or Seebeck coefficient.", "The values without an axis are for grains of all orientations side by side.", "While one sign of carrier conducts, the coefficient depends on how the relaxation time changes with energy, and not on its length. The second set of values has scattering in proportion to the density of states, which in doped crystals missed measurements by more, nearly always falling short, and sometimes had the wrong sign.", "Doping only moves the Fermi level in the static crystal's bands, which is crude at 10²¹ per cm³. Phonon drag and polarons are left out, and whether the crystal can be so doped or so heated isn't calculated.", "The remaining notes are on the crystal's structure and ground state.", "The gap in r²SCAN is typically 20 to 30% too narrow, by our tests."], "caution": "Some of these results are doubtful; see the notes after them.", "values": {"net_doping_per_cm3": [1e+18, 1e+19, 1e+20, 1e+21], "seebeck_coefficient_microvolt_per_K": {"300 K": [-623, -425, -232, -73], "600 K": [-705, -507, -310, -128], "900 K": [-752, -554, -357, -168]}, "seebeck_coefficient_with_scattering_by_density_of_states_microvolt_per_K": {"300 K": [-577, -380, -192, -46], "600 K": [-660, -462, -267, -89], "900 K": [-705, -507, -310, -122]}, "seebeck_coefficient_by_axis_microvolt_per_K": {"a": {"300 K": [-621, -423, -230, -73], "600 K": [-704, -506, -310, -128], "900 K": [-750, -552, -355, -165]}, "c": {"300 K": [-636, -438, -244, -71], "600 K": [-711, -513, -316, -130], "900 K": [-767, -568, -371, -187]}}, "conductivity_over_relaxation_time_1e18_per_ohm_m_s": {"300 K": [0.012, 0.12, 1.2, 11], "600 K": [0.011, 0.11, 1.1, 10], "900 K": [0.01, 0.1, 1.0, 9.5]}, "conductivity_over_relaxation_time_by_axis_1e18_per_ohm_m_s": {"a": {"300 K": [0.016, 0.16, 1.6, 15], "600 K": [0.015, 0.15, 1.5, 14], "900 K": [0.013, 0.13, 1.3, 12]}, "c": {"300 K": [0.004, 0.04, 0.41, 4.4], "600 K": [0.0041, 0.041, 0.41, 3.9], "900 K": [0.0039, 0.039, 0.39, 3.7]}}, "fermi_level_above_the_conduction_band_bottom_eV": {"300 K": [-0.12, -0.06, 0.0, 0.12], "600 K": [-0.3, -0.18, -0.06, 0.11], "900 K": [-0.5, -0.32, -0.14, 0.08]}, "conductivity_mass_in_electron_masses": {"300 K": [2.3, 2.3, 2.4, 2.5], "600 K": [2.5, 2.5, 2.5, 2.7], "900 K": [2.7, 2.7, 2.8, 3.0]}, "seebeck_mass_in_electron_masses": {"300 K": [2.7, 2.7, 2.7, 2.5], "600 K": [2.6, 2.6, 2.6, 2.5], "900 K": [2.5, 2.5, 2.5, 2.4]}, "highest_power_factor_over_relaxation_time_1e10_W_per_m_K2_s": {"300 K": 7.7, "600 K": 18, "900 K": 27}, "doping_at_that_power_factor_per_cm3": {"300 K": 3e+20, "600 K": 7e+20, "900 K": 1e+21}, "seebeck_coefficient_at_that_power_factor_microvolt_per_K": {"300 K": -146, "600 K": -156, "900 K": -168}, "gap_of_these_bands_eV": 5.16}, "structure": {"cell": {"a": 5.075, "c": 16.39}, "sites": [["Na", "6b", 0, 0, 0], ["N", "6a", 0, 0, 0.25], ["O", "18e", 0.2466, 0, 0.25]], "relaxed_in": "r²SCAN", "starting_structure": "a measured one from the Crystallography Open Database"}, "ground_state": {"method": "r²SCAN", "program": "dft", "energy_above_hull_meV_per_atom": 0, "magnetic_order": "none"}, "notes_on_the_results": {"notes": ["The bands are r²SCAN's, corrected by a fit to HSE06's own levels at 56 k-points. Near the edges the fit misses a point that is left out of it by about 2 meV, on average.", "The bands have a gap of 5.16 eV, against a gap of 3.65 eV in r²SCAN with spin–orbit coupling.", "Within 0.3 eV of their bottom, the conduction bands have minima at Γ (one valley) and at the zone-boundary point k = (0, 0, 1.5) (one valley, 0.26 eV higher). Here k is in the reciprocal axes of the conventional cell. Valleys with a barrier of under 15 meV between them count as one.", "The highest power factor is sought among the dopings of 10¹⁷ to 10²¹ per cm³ that give the coefficient the carriers' own sign, and leave the Fermi level within 0.5 eV of the gap. At 900 K it is still rising at one of those limits."]}, "run_times": {"this_property": ["r²SCAN+SOC single point with band energies, 2 runs (10 atoms, 108 k-points): 7 s (bands at 52 k-points) and 9 s (bands at 49 k-points) on 16 vCPUs (AMD EPYC).", "r²SCAN+SOC single point with band energies, 2 runs (10 atoms, 108 k-points): 11 s (bands at 10 k-points) and 12 s (bands at 11 k-points) on 4 vCPUs (AMD EPYC).", "Gaussian-process model of a hybrid's correction to the bands, 3 runs: 1 to 2 s each on 4 vCPUs (Intel Xeon), summing to 4 s.", "HSE06+SOC single point with band energies, 2 runs (10 atoms, 50 k-points, light settings): 42 s (bands at 20 k-points) and 61 s (bands at 26 k-points) on 16 vCPUs (AMD EPYC).", "BoltzTraP2, band interpolation and Boltzmann transport (10 atoms, 6 bands, 72 irreducible k-points): 6 s on 4 vCPUs (Intel Xeon).", "BoltzTraP2, band interpolation and search for valleys (10 atoms, 6 bands, 72 irreducible k-points): 3 s on 4 vCPUs (Intel Xeon).", "Together these used 34 vCPU-minutes."]}}